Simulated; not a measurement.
{"formula": "BiAlSCl4", "space_group": "I-4", "property": "band gap", "method": {"name": "HSE06, without phonons or spin–orbit coupling, but for the values that name the coupling", "program": "dft", "known_error": ""}, "notes": ["The change that spin–orbit coupling makes to the gap is from HSE06 made self-consistent with it.", "Coordinates of k are in the reciprocal axes of the conventional cell."], "structure": {"cell": {"a": 11.78, "c": 11.016}, "sites": [["Bi", "8g", 0.0621, 0.1557, 0.1186], ["Al", "8g", 0.0712, 0.3036, 0.4649], ["S", "8g", 0.055, 0.141, 0.8741], ["Cl", "8g", 0.052, 0.1352, 0.3868], ["Cl", "8g", 0.0886, 0.6321, 0.5211], ["Cl", "8g", 0.106, 0.6537, 0.1809], ["Cl", "8g", 0.1807, 0.3027, 0.6213]], "relaxed_in": "r²SCAN+rVV10", "starting_structure": "a measured one from the Crystallography Open Database"}, "values": {"band_gap_eV": 3.78, "gap_type": "direct", "valence_top_at": "zone-boundary point k = (0.5, 0.5, 0)", "conduction_bottom_at": "zone-boundary point k = (0.5, 0.5, 0)", "least_direct_gap_eV": 3.78, "band_gap_with_spin_orbit_eV": 2.62, "gap_type_with_spin_orbit": "indirect", "least_direct_gap_with_spin_orbit_eV": 2.66}, "ground_state": {"method": "r²SCAN+rVV10", "program": "dft", "energy_above_hull_meV_per_atom": 6, "band_gap_eV": 3.23, "band_gap_with_spin_orbit_eV": 2.11, "magnetic_order": "none"}, "notes_on_the_results": {"notes": ["The valence bands are as high at Γ, to within 0.01 eV.", "The conduction bands are as low at the zone-boundary point k = (0.5, 0, 0.5), to within 0.01 eV."]}, "run_times": {"this_property": ["HSE06 single point with band energies, 2 runs (28 atoms, bands at 2 k-points): 40 s (4 k-points) and 51 s (2×2×2 k-mesh) on 16 vCPUs (Intel Xeon).", "HSE06+SOC single point with band energies (28 atoms, 4 k-points, bands at 2 k-points): 5.1 min on 32 vCPUs (Intel Xeon).", "Together these used 3.1 vCPU-hours."]}}